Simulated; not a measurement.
{"formula": "MgAu4Al3", "space_group": "I4/mmm", "property": "Bader charges", "method": {"name": "r²SCAN, with Bader's analysis of the density", "program": "our DFT code", "known_error": "In our tests on over 100 crystals, our DFT code's and VASP's mean charges of an element differed by 0.01 e in the median, and by about 0.3 e at most, in perchlorates, where our DFT code's match a calculation with all the electrons."}, "notes": ["Sites are numbered by element in the order of the structure's list, and are given only where an element's atoms differ by 0.05 e or more.", "A Bader charge is not an oxidation state: in a salt it's usually smaller, and in an alloy it also counts how the atoms share the space.", "Our own script averages the atoms' charges, and gives any maximum of the density on a bond between two like atoms of a non-metal or metalloid to those atoms.", "Electrons between the atoms, as in an electride, count as an atom's unless the density has a maximum there.", "The values leave out spin–orbit coupling."], "structure": {"cell": {"a": 4.466, "c": 13.126}, "sites": [["Mg", "2a", 0, 0, 0], ["Au", "8g", 0, 0.5, 0.1294], ["Al", "2b", 0, 0, 0.5], ["Al", "4e", 0, 0, 0.2506]], "relaxed_in": "r²SCAN", "starting_structure": "a calculated one from the Alexandria database"}, "values": {"mean_charges_e": {"Mg": 1.65, "Au": -1.73, "Al": 1.76}, "charges_of_unlike_sites_e": {"Al1": 1.57, "Al2": 1.86}, "mean_basin_volumes_Å3": {"Mg": 5.4, "Au": 25.7, "Al": 7.6}}, "ground_state": {"method": "r²SCAN", "program": "our DFT code", "energy_above_hull_meV_per_atom": 102, "magnetic_order": "none"}, "run_times": {"this_property": ["Our DFT code, r²SCAN single point with Bader charges (8 atoms, 800 k-points): 28 s on 4 vCPUs (Intel Xeon)."]}}